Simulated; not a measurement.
{"formula": "Sc2Cu3Si", "space_group": "P6_3/mmc", "property": "Bader charges", "method": {"name": "r²SCAN, with Bader's analysis of the density", "program": "our DFT code", "known_error": "In our tests on over 100 crystals, our DFT code's and VASP's mean charges of an element differed by 0.01 e in the median, and by about 0.3 e at most, in perchlorates, where our DFT code's match a calculation with all the electrons."}, "notes": ["A Bader charge is not an oxidation state: in a salt it's usually smaller, and in an alloy it also counts how the atoms share the space.", "Our own script averages the atoms' charges, and gives any maximum of the density on a bond between two like atoms of a non-metal or metalloid to those atoms.", "Electrons between the atoms, as in an electride, count as an atom's unless the density has a maximum there."], "structure": {"cell": {"a": 5.078, "c": 7.897}, "sites": [["Sc", "4f", "1/3", "2/3", 0.0508], ["Cu", "6h", 0.8316, 0.6632, 0.25], ["Si", "2a", 0, 0, 0]], "relaxed_in": "r²SCAN", "starting_structure": "a calculated one from the Alexandria database"}, "values": {"mean_charges_e": {"Sc": 1.5, "Cu": -0.72, "Si": -0.84}, "mean_basin_volumes_Å3": {"Sc": 11.2, "Cu": 15.8, "Si": 18.3}}, "ground_state": {"method": "r²SCAN", "program": "our DFT code", "energy_above_hull_meV_per_atom": 8, "magnetic_order": "none"}, "run_times": {"this_property": ["Our DFT code, r²SCAN single point with Bader charges (12 atoms, 700 k-points): 35 s on 4 vCPUs (AMD EPYC)."]}}